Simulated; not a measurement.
{"property": "hyperfine couplings of a paramagnetic defect, as ESR and ENDOR would see them", "host": "θ-Al₂O₃", "formula": "Al2O3", "defect": "Mg on a site of Al next to Si on a site of Al", "symbol": "Mg_Al–Si_Al", "charge": -1, "spin_S": "1/2", "lies_on": "site 1 of Al's 2 kinds (4 O at a mean 1.77 Å in the crystal) and site 2 of Al's 2 kinds (6 O at a mean 1.93 Å in the crystal)", "method": "Every coupling is calculated by DFT, and not measured, in the plane-wave PAW program VASP 6.6.1 (a patched build), with the tensors as in Szász, Hornos, Marsman and Gali (Phys. Rev. B 88, 075202). Each is under its method's name: the screened hybrid HSE06; DD-PBE0, an unscreened hybrid with a share of 1/ε∞ = 0.332 of exact exchange (with ε∞ from r²SCAN in our DFT code); the meta-GGA r²SCAN; or the GGA PBEsol. With less exact exchange a trapped carrier tends to spread further. The cell has 190 sites, on r²SCAN's lattice from our DFT code, with the Γ point alone, a cutoff of 405 eV and the PAW files Al_GW, Mg_pv, O and Si_GW. The starting structure and the spin came from an earlier search over sites, shapes and spins, in r²SCAN and HSE06 in our DFT code. HSE06 relaxed it at that spin, aiming at forces under 0.05 eV/Å. Each method was then made self-consistent at that one structure and spin, from HSE06's orbitals. The contact term includes VASP's perturbative term for the core's polarisation at O, which VASP finds with a GGA's potential in every method. It leaves out the frozen core's polarisation at Al, Mg and Si. The calculation is scalar-relativistic, with no spin–orbit coupling, and so has no g shift and no orbital term. It has no vibrations either. Nuclear spins, moments and abundances are from EasySpin's table, after Stone (IAEA INDC(NDS)-0658 and 0650).", "lab_check": "For nuclei other than transition-metal guests' own, the method passed its check against 73 measured couplings of 45 centres: HSE06's median error in a coupling's size was 7%, with 65 within 30%. DD-PBE0's was 7%, r²SCAN's 10% and PBEsol's 19%. HSE06's median error in 16 measured quadrupole couplings' sizes was 8%, and 58 of 71 centres had the point group of their source's model. Signs weren't checked, and many of the measured values were read from abstracts or from others' tables. Another 8 measured centres have no finished calculation.", "known_error": "In tests in HSE06 on a few centres, the largest coupling of the atom with the most spin changed by up to 7% in a cell twice as large (5 centres, in SiC, AlN, Si₃N₄ and HfO₂), by up to 3% with a higher cutoff and finer grids (9 centres), and by under 1% when relaxed further (10). In the first two of those tests, weaker couplings changed by up to 11% and 6%. All of those were at the Γ point. For five more centres in smaller cells of InGaZnO₄, In₂O₃ and ZnO, three of them at a mean-value point, the higher cutoff and finer grids changed none by over 4%. In narrower gaps the spin reaches further, and the errors are larger: for Se⁺ in Si, in PBEsol, 512 sites on a mesh changed the nearest Si's coupling by about 20%, and a weaker one by over a factor of two. Each PAW file was tested on a few small radicals or free ions, against all-electron X2C in PySCF in the same functional, with the coupling's operator by our own code. Each isotope below has VASP's error in a for the worst test with s-like spin, and for the worst with pure p or d spin, whose a comes from polarisation alone, where there was such a test. Those errors are percentages of the all-electron HSE06 value, and a positive one lies on the side away from zero. With p or d spin, much of r²SCAN's and PBEsol's difference from HSE06 in a is this error in the core's treatment, so b and the atoms' spins compare the functionals more fairly. The field gradients weren't tested in that way. Quadrupole couplings of B, Zn, Ga, Ge and In may be somewhat off. Searching 61 defects again, with three times the random moves, found a lower state at 7 of their 183 stable charges (4%).", "definitions": "Couplings are for H = S·A·I, with the state's whole spin S, and include the sign of the isotope's magnetic moment. The isotropic part a is the contact term. The axial part b is half of the dipolar principal value of largest size, so an axial tensor has a + 2b along its axis and a − b across it. At g = 2, 28.0 MHz splits a line by 1 mT. Vzz is the electric field gradient's principal value of largest size, and η is |Vxx − Vyy|/|Vzz|. In the methods other than HSE06, b and Vzz are from the principal values whose axes lie nearest to HSE06's. An atom's spin is the net spin, in electrons, of all the space that is nearer to it than to any other atom, so a vacancy's is shared among its neighbours. The parts by angular momentum are those within its PAW sphere, which misses much of a diffuse orbital and can take in some of a neighbour's. Places are in Å from the defect's middle. They and the axes are in the Cartesian frame of the primitive cell below. A small v is a vacancy.", "notes": ["In the search this charge was never the lowest, at any Fermi level in the gap, so it would be seen only out of equilibrium, as after light or irradiation.", "The quadrupole coupling of Al may be somewhat too small, through its PAW file."], "structure_in_HSE06": {"in_words": "One Mg lies on a 6-fold site of Al, with 6 O at 2.00 to 2.13 Å. One Si lies on a 4-fold site of Al, with 4 O at 1.68 to 1.77 Å. Those two atoms are 3.36 Å apart.", "atoms_as_element_x_y_z_spin": ["Mg -1.44 0.81 -0.33 0.00", "Si 1.44 -0.81 0.33 0.38", "O 0.61 0.63 0.07 0.00", "O 0.25 -1.98 -0.04 0.10", "O 1.68 -0.60 2.00 0.08", "O 2.60 -0.59 -0.99 0.08", "O -1.92 -0.72 0.86 0.00", "O -1.80 2.40 0.84 0.00", "O -3.39 0.85 -1.05 0.00", "O -1.36 -0.70 -1.77 0.00", "O -1.32 2.39 -1.75 0.00", "Al 1.38 -3.37 0.29 0.16"]}, "spin_on_all_atoms_by_element": {"HSE06": {"Al": 0.21, "Mg": 0.0, "O": 0.41, "Si": 0.38}, "DD-PBE0": {"Al": 0.21, "Mg": 0.0, "O": 0.41, "Si": 0.38}, "r²SCAN": {"Al": 0.21, "Mg": 0.0, "O": 0.41, "Si": 0.38}, "PBEsol": {"Al": 0.23, "Mg": 0.0, "O": 0.43, "Si": 0.33}}, "isotopes": {"²⁹Si": {"I": "1/2", "γ/2π_MHz/T": -8.465, "natural_abundance_percent": 4.6832, "tests_on_radicals": {"with s-like spin": {"all_electron_a_in_HSE06_MHz": -416, "VASP's_error_percent": {"HSE06": 1, "r²SCAN": -5, "PBEsol": 2}}, "with pure p spin": {"all_electron_a_in_HSE06_MHz": -145, "VASP's_error_percent": {"HSE06": 3, "r²SCAN": -15, "PBEsol": 8}}, "VASP's_error_in_b_in_HSE06_percent": -1}}, "²⁵Mg": {"I": "5/2", "γ/2π_MHz/T": -2.608, "Q_barn": 0.199, "natural_abundance_percent": 10.0, "tests_on_radicals": {"with s-like spin": {"all_electron_a_in_HSE06_MHz": -177, "VASP's_error_percent": {"HSE06": 0, "r²SCAN": -6, "PBEsol": 0}}, "VASP's_error_in_b_in_HSE06_percent": 1}}, "¹⁷O": {"I": "5/2", "γ/2π_MHz/T": -5.774, "Q_barn": -0.0256, "natural_abundance_percent": 0.038, "tests_on_radicals": {"with s-like spin": {"all_electron_a_in_HSE06_MHz": -275, "VASP's_error_percent": {"HSE06": 3, "r²SCAN": 15, "PBEsol": 6}}, "with pure p spin": {"all_electron_a_in_HSE06_MHz": -58.8, "VASP's_error_percent": {"HSE06": 5, "r²SCAN": 69, "PBEsol": 19}}, "VASP's_error_in_b_in_HSE06_percent": 2}}, "²⁷Al": {"I": "5/2", "γ/2π_MHz/T": 11.103, "Q_barn": 0.1466, "natural_abundance_percent": 100.0, "tests_on_radicals": {"with s-like spin": {"all_electron_a_in_HSE06_MHz": 640, "VASP's_error_percent": {"HSE06": -1, "r²SCAN": -5, "PBEsol": 0}}, "with pure p spin": {"all_electron_a_in_HSE06_MHz": -118, "VASP's_error_percent": {"HSE06": 4, "r²SCAN": 11, "PBEsol": -4}}, "VASP's_error_in_b_in_HSE06_percent": 0}}}, "about_the_shells": "No symmetry was imposed on the runs. The approximate point group has those of the crystal's operations that keep the nearby atoms within 0.07 Å (0.2 Å in a flexible network, if its bonds match), and the main spins and their couplings within 15%, in HSE06 or on a mesh if one was run. Spins and tensors are averaged over it, since the supercell and its k-point often have less symmetry than the defect. Where they split like nuclei by more than that, the group found is too low. A shell is the nuclei of one element that lie about as far from the defect's middle and whose principal values match within about 5% of the largest, by symmetry or by chance. Its values are their mean, and its place, neighbours and axis are those of one of them. Only the defect's own atoms, those with the most spin and the most strongly coupled are given, and none that lies nearly as close to the defect's image in the next cell. The values are for one frozen structure, whose spin can be gathered on fewer atoms than ESR finds. A real centre that hops or tunnels between like distortions shows their average, and one on another of the host's sites may differ.", "approximate_point_group": "C1", "shells": [{"nucleus": "²⁹Si", "count": 1, "role": "the defect's own and the one with the most spin in HSE06", "place_Å": "1.44 -0.81 0.33", "neighbours": "4 O at 1.68 to 1.77 Å", "spin_on_each_atom": {"HSE06": 0.377, "DD-PBE0": 0.383, "r²SCAN": 0.376, "PBEsol": 0.333}, "spin_in_its_sphere_in_HSE06": {"s": 0.07, "p": 0.091, "d": 0.033}, "isotropic_a_MHz": {"HSE06": -666, "DD-PBE0": -668, "r²SCAN": -666, "PBEsol": -630}, "axial_b_MHz": {"HSE06": -36.5, "DD-PBE0": -37.5, "r²SCAN": -36.6, "PBEsol": -30.6}, "principal_values_in_HSE06_MHz": [-739, -630, -629], "axis_of_b_in_HSE06": "-0.61 0.78 -0.12"}, {"nucleus": "²⁵Mg", "count": 1, "role": "the defect's own", "place_Å": "-1.44 0.81 -0.33", "from_the_nearest_atom_with_the_most_spin_Å": 3.36, "neighbours": "6 O at 2.00 to 2.13 Å", "spin_on_each_atom": {"HSE06": 0.0, "DD-PBE0": 0.0, "r²SCAN": 0.0, "PBEsol": 0.001}, "isotropic_a_MHz": {"HSE06": -0.08, "DD-PBE0": -0.05, "r²SCAN": -0.11, "PBEsol": -0.4}, "axial_b_MHz": {"HSE06": -0.05, "DD-PBE0": -0.05, "r²SCAN": -0.05, "PBEsol": -0.05}, "principal_values_in_HSE06_MHz": [-0.19, -0.03, -0.03], "axis_of_b_in_HSE06": "0.73 -0.65 0.18", "quadrupole_coupling_eQVzz/h_MHz": {"HSE06": -5.01, "DD-PBE0": -4.97, "r²SCAN": -4.96, "PBEsol": -4.65}, "η_in_HSE06": 0.43}, {"nucleus": "¹⁷O", "count": 1, "place_Å": "0.25 -1.98 -0.04", "from_the_nearest_atom_with_the_most_spin_Å": 1.71, "neighbours": "1 Si at 1.71 Å and 2 Al at 1.82 to 1.84 Å", "spin_on_each_atom": {"HSE06": 0.104, "DD-PBE0": 0.105, "r²SCAN": 0.104, "PBEsol": 0.096}, "spin_in_its_sphere_in_HSE06": {"s": 0.017, "p": 0.065}, "isotropic_a_MHz": {"HSE06": -162, "DD-PBE0": -164, "r²SCAN": -165, "PBEsol": -155}, "core's_part_of_a_in_HSE06_MHz": 9.21, "axial_b_MHz": {"HSE06": -14.9, "DD-PBE0": -15.2, "r²SCAN": -15.1, "PBEsol": -13.3}, "principal_values_in_HSE06_MHz": [-192, -148, -147], "axis_of_b_in_HSE06": "0.96 0.04 0.28", "quadrupole_coupling_eQVzz/h_MHz": {"HSE06": 3.78, "DD-PBE0": 3.77, "r²SCAN": 3.66, "PBEsol": 3.73}, "η_in_HSE06": 0.79}, {"nucleus": "²⁷Al", "count": 1, "place_Å": "1.38 -3.37 0.29", "from_the_nearest_atom_with_the_most_spin_Å": 2.56, "neighbours": "4 O at 1.77 to 1.82 Å", "spin_on_each_atom": {"HSE06": 0.16, "DD-PBE0": 0.162, "r²SCAN": 0.157, "PBEsol": 0.145}, "spin_in_its_sphere_in_HSE06": {"s": 0.014, "p": 0.028, "d": 0.017}, "isotropic_a_MHz": {"HSE06": 132, "DD-PBE0": 129, "r²SCAN": 133, "PBEsol": 145}, "axial_b_MHz": {"HSE06": 14.5, "DD-PBE0": 14.7, "r²SCAN": 14.2, "PBEsol": 12.7}, "principal_values_in_HSE06_MHz": [161, 118, 117], "axis_of_b_in_HSE06": "0.54 0.84 0.12", "quadrupole_coupling_eQVzz/h_MHz": {"HSE06": 5.4, "DD-PBE0": 5.45, "r²SCAN": 5.21, "PBEsol": 5.15}, "η_in_HSE06": 0.63}, {"nucleus": "¹⁷O", "count": 1, "place_Å": "1.68 -0.60 2.00", "from_the_nearest_atom_with_the_most_spin_Å": 1.71, "neighbours": "1 Si at 1.71 Å and 2 Al at 1.87 to 1.90 Å", "spin_on_each_atom": {"HSE06": 0.077, "DD-PBE0": 0.078, "r²SCAN": 0.076, "PBEsol": 0.073}, "spin_in_its_sphere_in_HSE06": {"s": 0.013, "p": 0.042}, "isotropic_a_MHz": {"HSE06": -119, "DD-PBE0": -119, "r²SCAN": -122, "PBEsol": -120}, "core's_part_of_a_in_HSE06_MHz": 5.54, "axial_b_MHz": {"HSE06": -9.66, "DD-PBE0": -9.83, "r²SCAN": -9.73, "PBEsol": -8.7}, "principal_values_in_HSE06_MHz": [-139, -110, -109], "axis_of_b_in_HSE06": "-0.25 0.54 0.80", "quadrupole_coupling_eQVzz/h_MHz": {"HSE06": 3.65, "DD-PBE0": 3.65, "r²SCAN": 3.51, "PBEsol": 3.49}, "η_in_HSE06": 0.86}, {"nucleus": "¹⁷O", "count": 1, "place_Å": "2.60 -0.59 -0.99", "from_the_nearest_atom_with_the_most_spin_Å": 1.77, "neighbours": "1 Si at 1.77 Å and 3 Al at 1.96 to 2.03 Å", "spin_on_each_atom": {"HSE06": 0.079, "DD-PBE0": 0.08, "r²SCAN": 0.077, "PBEsol": 0.074}, "spin_in_its_sphere_in_HSE06": {"s": 0.012, "p": 0.043}, "isotropic_a_MHz": {"HSE06": -116, "DD-PBE0": -116, "r²SCAN": -118, "PBEsol": -117}, "core's_part_of_a_in_HSE06_MHz": 5.91, "axial_b_MHz": {"HSE06": -9.91, "DD-PBE0": -10.1, "r²SCAN": -9.9, "PBEsol": -8.84}, "principal_values_in_HSE06_MHz": [-136, -107, -106], "axis_of_b_in_HSE06": "-0.37 -0.52 0.77", "quadrupole_coupling_eQVzz/h_MHz": {"HSE06": -2.71, "DD-PBE0": -2.71, "r²SCAN": -2.68, "PBEsol": -2.71}, "η_in_HSE06": 0.35}, {"nucleus": "²⁷Al", "count": 1, "place_Å": "-1.57 -2.04 -0.34", "from_the_nearest_atom_with_the_most_spin_Å": 3.31, "neighbours": "6 O at 1.82 to 2.05 Å", "spin_on_each_atom": {"HSE06": 0.017, "DD-PBE0": 0.016, "r²SCAN": 0.017, "PBEsol": 0.018}, "spin_in_its_sphere_in_HSE06": {"s": 0.008, "p": 0.008, "d": 0.003}, "isotropic_a_MHz": {"HSE06": 74.0, "DD-PBE0": 69.7, "r²SCAN": 77.5, "PBEsol": 88.4}, "axial_b_MHz": {"HSE06": 3.62, "DD-PBE0": 3.63, "r²SCAN": 3.59, "PBEsol": 3.31}, "principal_values_in_HSE06_MHz": [81.3, 70.4, 70.4], "axis_of_b_in_HSE06": "1.00 -0.01 0.07", "quadrupole_coupling_eQVzz/h_MHz": {"HSE06": 2.5, "DD-PBE0": 2.54, "r²SCAN": 2.37, "PBEsol": 2.28}, "η_in_HSE06": 0.72}, {"nucleus": "²⁷Al", "count": 1, "place_Å": "1.37 0.87 3.13", "from_the_nearest_atom_with_the_most_spin_Å": 3.27, "neighbours": "6 O at 1.86 to 2.00 Å", "spin_on_each_atom": {"HSE06": 0.011, "DD-PBE0": 0.01, "r²SCAN": 0.011, "PBEsol": 0.012}, "spin_in_its_sphere_in_HSE06": {"s": 0.005, "p": 0.004, "d": 0.001}, "isotropic_a_MHz": {"HSE06": 47.9, "DD-PBE0": 44.0, "r²SCAN": 50.9, "PBEsol": 62.8}, "axial_b_MHz": {"HSE06": 2.21, "DD-PBE0": 2.21, "r²SCAN": 2.2, "PBEsol": 2.03}, "principal_values_in_HSE06_MHz": [52.3, 45.7, 45.7], "axis_of_b_in_HSE06": "-0.13 0.82 0.56", "quadrupole_coupling_eQVzz/h_MHz": {"HSE06": 2.84, "DD-PBE0": 2.86, "r²SCAN": 2.67, "PBEsol": 2.83}, "η_in_HSE06": 0.37}], "agreement_between_methods": {"about": "Each is against HSE06. The overlap is 1 − Σ|s − s′|/Σ(|s| + |s′|) over all atoms, and is 1 where their spins are the same. The counts and the mean are over the shells above that have a principal value of 5 MHz or more in HSE06, and the mean is of the changes' sizes, in the principal value whose axis lies nearest to that of HSE06's largest.", "DD-PBE0": {"overlap_of_the_atoms'_spins": 0.99, "shells_with_the_same_sign_of_a": "7 of 7", "same_strongest_shell": true, "mean_change_in_the_largest_principal_value_percent": 2}, "r²SCAN": {"overlap_of_the_atoms'_spins": 0.99, "shells_with_the_same_sign_of_a": "7 of 7", "same_strongest_shell": true, "mean_change_in_the_largest_principal_value_percent": 2}, "PBEsol": {"overlap_of_the_atoms'_spins": 0.92, "shells_with_the_same_sign_of_a": "7 of 7", "same_strongest_shell": true, "mean_change_in_the_largest_principal_value_percent": 9}}, "host_crystal": {"space_group": "C2/m", "primitive_cell_Å": ["0.0000 2.9100 0.0000", "-1.3533 0.0000 5.4554", "5.9045 -1.4550 -0.0128"], "supercell_matrix": [[4, -1, 0], [1, -1, -2], [3, 2, 1]], "nearest_image_Å": 12.9}, "run_times": ["a rough start in PBEsol or PBEsol+U, an HSE06 relaxation, and the couplings in HSE06 and then in the three other methods, in VASP (190 atoms): 6,675 s on 16 vCPUs (AMD EPYC)."]}